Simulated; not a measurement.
{"material": "amorphous SiO₂/largely crystalline HfO₂ with an oxide layer of 75% La and 25% Li", "family": "dipole layers between amorphous silica and largely crystalline hafnia", "design": {"dopant": "La", "codopant": "Li", "share": 25}, "added_cations_1e14_per_cm2": {"La": 5.44, "Li": 1.81}, "method": "Learned potentials made this structure. NEP89 quenched the two films, and PET-MAD relaxed them, and then, with every mass set to 25 u, melted the middle of the stack at 5000 K, held it at 3200 K for 4.5 ps, cooled it to 1400 K in 9 ps and then to 100 K, and relaxed it. r²SCAN at 500 eV (PAW, Γ point, dipole correction) then relaxed it for up to 12 steps, towards 0.12 eV/Å. Atoms tagged 0 stayed where the potentials put them, and those tagged 2 moved as one body. The undoped stacks' and crystalline oxides' values were calculated beforehand in the DFT code, with the same PAW files. A threshold shift is the vacuum step of a blank, which is the same stack with a layer of HfO₂, less this stack's.", "check_against_measurements": "This method missed its check: for six elements, differences between mean shifts were 0.32 V off, where 0.25 was allowed and predicting no change gives 0.44. That supports a large change's direction, and not its size. The other quantities are unchecked. No measured shift was compared for Li.", "limits": "There is no silicon channel, gate metal or fixed charge, and the layer was put at the interface by hand. The potentials have no explicit long-range electrostatics. PET-MAD's energies favour large dipoles more than r²SCAN's do, so it probably exaggerates differences between layers. The slab's free faces can set its gap. The melt's height is fixed by an assumed volume for each oxide, which the added thickness mostly repeats.", "note": "This is one small glass. Its step scatters from glass to glass by 0.6 to 1.2 V, depending on the layer, so only the mean of many is a prediction. A state's shares are as the DFT code divides it among the atoms, and another division would give other shares.", "zero_of_the_shifts": "The blank only adds HfO₂ to HfO₂, which should shift nothing, yet its vacuum step lies 0.26 ± 0.05 V from that of the stack with no layer, for an unknown cause. So the zero of these shifts is unsure by about that much, and those from the blank were mostly more negative than the measured ones.", "threshold_shift_of_all_cells_V": {"mean": -0.738, "standard_error": 0.068, "cells": 127, "mean_from_the_stack_with_no_layer": -0.471}, "r2SCAN": {"vacuum_step_hafnia_less_silica_eV": -0.505, "slab_gap_eV": 4.358, "highest_filled_state_shares": {"O": 0.95, "Si": 0.0, "Hf": 0.04, "La": 0.0, "Li": 0.0}, "lowest_empty_state_shares": {"O": 0.63, "Si": 0.17, "Hf": 0.02, "La": 0.17, "Li": 0.01}, "threshold_shift_V": -0.956, "largest_force_left_eV_per_angstrom": 0.286, "dopants": {"La": {"effective_coordination_number": 5.41, "oxygen_bond_angstrom": 2.399, "share_of_its_oxygens_on_Si": 0.42, "share_of_its_oxygens_on_Hf": 0.58}, "Li": {"effective_coordination_number": 2.89, "oxygen_bond_angstrom": 1.906, "share_of_its_oxygens_on_Si": 0.67, "share_of_its_oxygens_on_Hf": 0.5}}, "Si_O_Si_bridges": 42, "oxygens_on_one_Si": 12, "O_O_bonds": 0}, "structure_from_the_learned_potentials": {"cell_angstrom": [10.5, 10.5, 29.0], "elements": "O Si O O O O O O O O O O O Si Si Si O O Si Si O O O O Si Si O Si Si O Si O Si O O O O Si O Si Si O O O Si O O O O O Si O O O O O O O Si O Si O Si O O Si Si Si Si O O O Hf O O Hf Hf O O O O O O O O O O O O Hf O O O Hf O Hf O O O O O O Hf O Hf O O Hf Hf Hf O O Hf O O O Hf Hf O O O O Hf O Hf Hf O Hf O Hf O Hf O O Hf Hf O O O Hf O O O Hf O La O O La O O Li O La Li La O La O O La O", "tags": "011001110001000011001101111100011001001110000010100101100001111000110011111211222221112122211112112122211122112122221122112121221122211222111212111111111111111111", "positions_angstrom": [[9.02, 7.674, 6.127], [8.687, 9.108, 12.071], [3.334, 7.519, 10.699], [6.569, 7.898, 8.737], [5.704, 0.952, 7.779], [2.23, 0.749, 18.128], [5.926, 0.144, 14.437], [2.196, 1.785, 9.85], [7.184, 9.766, 6.189], [5.627, 4.313, 5.561], [6.888, 3.154, 7.446], [1.26, 3.689, 11.571], [9.786, 10.264, 6.087], [10.114, 6.482, 6.465], [3.222, 9.884, 6.407], [6.782, 3.162, 5.817], [1.198, 1.348, 12.427], [1.841, 8.586, 12.634], [4.653, 4.762, 6.827], [9.652, 3.538, 6.102], [5.808, 6.238, 10.5], [3.514, 4.894, 10.08], [3.261, 10.345, 7.959], [5.43, 2.791, 9.858], [5.877, 5.879, 12.107], [2.618, 6.332, 9.883], [2.152, 9.801, 10.242], [10.326, 0.85, 13.193], [9.175, 4.836, 8.724], [6.327, 1.685, 5.327], [5.993, 0.391, 6.255], [6.935, 10.199, 10.164], [2.885, 8.909, 11.412], [0.166, 2.249, 5.96], [3.303, 5.57, 6.402], [10.028, 5.52, 12.527], [5.41, 5.811, 7.792], [2.508, 6.942, 6.819], [4.163, 9.619, 12.101], [4.439, 3.739, 10.841], [7.638, 8.971, 9.415], [2.224, 7.022, 8.412], [3.272, 8.268, 6.327], [9.987, 6.098, 8.057], [8.67, 9.215, 6.618], [1.891, 0.118, 5.786], [8.558, 8.283, 10.65], [4.352, 3.371, 7.663], [7.31, 9.181, 12.87], [10.084, 5.055, 5.655], [0.534, 0.724, 6.489], [9.69, 4.441, 10.184], [1.067, 7.062, 6.108], [9.414, 1.852, 14.089], [5.446, 4.263, 12.003], [8.748, 9.251, 8.239], [8.274, 3.358, 5.246], [9.363, 3.619, 7.685], [5.638, 2.512, 8.252], [3.585, 2.624, 11.729], [0.642, 8.608, 13.723], [7.353, 6.106, 12.655], [0.294, 4.937, 11.295], [4.597, 10.316, 5.687], [0.81, 0.624, 8.119], [6.348, 6.304, 8.992], [2.005, 2.295, 11.383], [3.377, 1.917, 17.884], [2.168, 0.381, 9.009], [7.698, 5.417, 8.988], [0.733, 7.733, 15.04], [1.19, 6.056, 10.546], [1.912, 9.825, 19.564], [7.217, 2.11, 16.407], [7.251, 8.793, 20.026], [2.017, 0.772, 23.322], [0.206, 2.14, 18.47], [0.232, 3.508, 20.009], [3.766, 7.17, 23.753], [3.766, 9.977, 23.694], [7.265, 9.979, 23.702], [7.268, 1.921, 23.752], [3.767, 4.728, 23.699], [8.947, 1.024, 18.085], [7.334, 3.605, 20.114], [0.214, 6.018, 19.9], [9.007, 4.775, 21.746], [3.559, 6.161, 19.458], [9.015, 7.496, 21.938], [9.016, 0.774, 23.324], [5.515, 10.023, 21.74], [7.184, 0.881, 19.847], [0.355, 2.371, 16.49], [5.602, 10.137, 19.541], [0.28, 0.643, 19.81], [2.017, 6.022, 23.326], [6.336, 9.543, 17.772], [2.255, 3.172, 18.301], [9.006, 10.023, 21.74], [8.951, 3.527, 18.026], [7.264, 4.73, 23.707], [5.516, 4.774, 21.745], [5.518, 0.773, 23.326], [5.825, 3.912, 18.024], [5.408, 5.14, 19.581], [3.802, 9.212, 19.998], [3.766, 1.918, 23.752], [0.267, 3.359, 22.226], [9.057, 3.111, 15.724], [2.078, 4.784, 19.641], [2.014, 4.77, 21.744], [8.995, 6.279, 17.871], [3.768, 8.608, 22.223], [2.017, 2.244, 21.934], [5.517, 7.495, 21.94], [2.014, 10.019, 21.739], [3.503, 6.928, 17.433], [8.922, 4.966, 19.574], [0.264, 9.978, 23.692], [0.267, 7.17, 23.752], [1.6, 5.83, 17.726], [3.69, 2.393, 16.374], [0.267, 8.607, 22.222], [1.859, 8.437, 18.048], [7.267, 3.364, 22.229], [8.938, 10.133, 19.595], [7.268, 7.172, 23.754], [3.767, 3.359, 22.226], [5.462, 6.734, 17.999], [7.2, 2.384, 18.474], [0.268, 1.919, 23.751], [9.015, 6.024, 23.329], [5.519, 2.246, 21.94], [7.247, 6.125, 19.686], [7.303, 7.604, 18.058], [5.518, 6.023, 23.33], [9.017, 2.247, 21.938], [0.265, 4.728, 23.697], [0.225, 8.678, 20.073], [0.16, 7.331, 18.428], [3.831, 3.771, 20.182], [2.017, 7.493, 21.936], [4.73, 1.369, 18.663], [7.266, 8.613, 22.226], [7.623, 4.434, 15.165], [5.524, 3.825, 15.704], [7.306, 7.855, 15.935], [9.37, 0.117, 12.055], [8.876, 6.325, 14.512], [9.136, 8.812, 18.043], [4.802, 6.58, 13.049], [1.901, 8.974, 16.159], [3.664, 8.34, 16.069], [1.83, 4.171, 15.963], [8.63, 6.32, 11.373], [5.963, 0.498, 12.102], [3.807, 5.427, 16.14], [7.633, 10.266, 15.872], [9.742, 8.203, 12.941], [10.239, 4.651, 15.324], [5.153, 8.338, 14.405], [0.362, 10.17, 14.201]]}, "structure_after_r2SCAN": {"cell_angstrom": [10.5, 10.5, 29.0], "elements": "O Si O O O O O O O O O O O Si Si Si O O Si Si O O O O Si Si O Si Si O Si O Si O O O O Si O Si Si O O O Si O O O O O Si O O O O O O O Si O Si O Si O O Si Si Si Si O O O Hf O O Hf Hf O O O O O O O O O O O O Hf O O O Hf O Hf O O O O O O Hf O Hf O O Hf Hf Hf O O Hf O O O Hf Hf O O O O Hf O Hf Hf O Hf O Hf O Hf O O Hf Hf O O O Hf O O O Hf O La O O La O O Li O La Li La O La O O La O", "tags": "011001110001000011001101111100011001001110000010100101100001111000110011111211222221112122211112112122211122112122221122112121221122211222111212111111111111111111", "positions_angstrom": [[9.02, 7.674, 6.127], [8.924, 9.159, 11.927], [3.324, 7.55, 10.643], [6.569, 7.898, 8.737], [5.704, 0.952, 7.779], [2.638, 0.567, 17.365], [5.959, 0.38, 14.077], [2.28, 1.817, 9.805], [7.184, 9.766, 6.189], [5.627, 4.313, 5.561], [6.888, 3.154, 7.446], [1.235, 3.674, 11.625], [9.786, 10.264, 6.087], [10.114, 6.482, 6.465], [3.222, 9.884, 6.407], [6.782, 3.162, 5.817], [1.464, 1.313, 12.412], [1.988, 8.602, 12.684], [4.653, 4.762, 6.827], [9.652, 3.538, 6.102], [5.75, 6.194, 10.45], [3.53, 4.91, 10.06], [3.261, 10.345, 7.959], [5.47, 2.831, 9.851], [5.755, 5.95, 12.069], [2.614, 6.344, 9.879], [2.119, 9.819, 10.245], [10.521, 0.785, 12.964], [9.175, 4.836, 8.724], [6.327, 1.685, 5.327], [5.993, 0.391, 6.255], [6.973, 10.248, 10.062], [2.934, 8.941, 11.378], [0.166, 2.249, 5.96], [3.303, 5.57, 6.402], [9.812, 5.524, 12.299], [5.41, 5.811, 7.792], [2.508, 6.942, 6.819], [4.268, 9.656, 11.916], [4.498, 3.811, 10.816], [7.635, 8.978, 9.392], [2.224, 7.022, 8.412], [3.272, 8.268, 6.327], [9.987, 6.098, 8.057], [8.67, 9.215, 6.618], [1.891, 0.118, 5.786], [8.544, 8.257, 10.604], [4.352, 3.371, 7.663], [7.653, 9.531, 12.808], [10.084, 5.055, 5.655], [0.534, 0.724, 6.489], [9.784, 4.288, 10.074], [1.067, 7.062, 6.108], [9.452, 1.781, 13.642], [5.541, 4.281, 11.996], [8.748, 9.251, 8.239], [8.274, 3.358, 5.246], [9.363, 3.619, 7.685], [5.638, 2.512, 8.252], [3.634, 2.728, 11.708], [0.735, 8.592, 13.711], [7.125, 6.52, 12.667], [0.254, 4.902, 11.227], [4.597, 10.316, 5.687], [0.81, 0.624, 8.119], [6.348, 6.304, 8.992], [2.083, 2.342, 11.334], [3.595, 1.896, 17.242], [2.168, 0.381, 9.009], [7.698, 5.417, 8.988], [0.685, 7.707, 15.038], [1.203, 6.017, 10.544], [2.132, 9.825, 18.929], [7.399, 2.142, 15.846], [7.48, 8.859, 19.38], [2.235, 0.837, 22.648], [0.348, 2.232, 17.833], [0.431, 3.606, 19.359], [3.984, 7.236, 23.08], [3.984, 10.043, 23.021], [7.482, 10.045, 23.028], [7.486, 1.986, 23.079], [3.984, 4.794, 23.026], [9.12, 1.08, 17.465], [7.555, 3.684, 19.465], [0.4, 6.119, 19.107], [9.224, 4.84, 21.072], [3.741, 6.209, 18.823], [9.233, 7.561, 21.265], [9.233, 0.839, 22.651], [5.733, 10.088, 21.067], [7.399, 0.936, 19.249], [0.577, 2.334, 15.87], [5.801, 10.233, 18.914], [0.559, 0.703, 19.084], [2.234, 6.088, 22.653], [6.525, 9.617, 17.176], [2.436, 3.058, 17.721], [9.223, 10.089, 21.067], [9.157, 3.57, 17.389], [7.482, 4.796, 23.034], [5.733, 4.84, 21.072], [5.735, 0.838, 22.652], [6.034, 3.98, 17.388], [5.611, 5.207, 18.928], [4.035, 9.254, 19.369], [3.984, 1.984, 23.078], [0.485, 3.424, 21.553], [9.243, 3.136, 15.212], [2.283, 4.807, 18.964], [2.232, 4.836, 21.07], [9.129, 6.328, 17.129], [3.986, 8.674, 21.55], [2.235, 2.309, 21.261], [5.734, 7.561, 21.267], [2.232, 10.084, 21.066], [3.69, 6.925, 16.811], [9.135, 5.066, 18.905], [0.482, 10.043, 23.018], [0.485, 7.236, 23.078], [1.835, 5.778, 17.052], [3.862, 2.387, 15.732], [0.485, 8.673, 21.549], [2.134, 8.419, 17.467], [7.484, 3.429, 21.556], [9.179, 10.168, 18.938], [7.486, 7.237, 23.081], [3.985, 3.425, 21.552], [5.651, 6.786, 17.406], [7.354, 2.433, 17.887], [0.486, 1.984, 23.078], [9.233, 6.09, 22.656], [5.736, 2.311, 21.267], [7.468, 6.199, 19.062], [7.46, 7.682, 17.503], [5.735, 6.089, 22.657], [9.234, 2.313, 21.265], [0.483, 4.794, 23.024], [0.404, 8.739, 19.371], [0.369, 7.398, 17.574], [4.047, 3.83, 19.502], [2.234, 7.558, 21.263], [4.986, 1.475, 18.039], [7.484, 8.678, 21.553], [7.811, 4.41, 14.604], [5.708, 3.765, 15.069], [7.434, 7.938, 15.408], [9.82, 0.011, 11.692], [8.981, 6.384, 14.398], [9.324, 8.881, 17.359], [4.523, 6.538, 12.863], [2.649, 9.647, 16.004], [3.952, 8.443, 15.582], [2.079, 4.155, 15.29], [8.46, 6.408, 11.354], [6.002, 0.704, 11.923], [4.045, 5.422, 15.541], [7.899, 10.355, 15.329], [9.905, 8.178, 12.805], [10.451, 4.65, 14.856], [5.435, 8.367, 13.965], [0.392, 10.164, 14.111]]}, "run_times": ["melt and quench of 2 cells with the learned potential PET-MAD, 64 runs (162 atoms): 2,010 to 5,324 s each on 4 vCPUs (AMD EPYC, Intel Xeon).", "r²SCAN relaxation, 127 runs (162 atoms): 122 to 1,111 s each on 16 vCPUs (AMD EPYC, Intel Xeon).", "HSE06 single point, 4 runs (162 atoms): 418 to 564 s each on 16 vCPUs (AMD EPYC)."]}